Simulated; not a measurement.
{"formula": "PdCrSbO6", "space_group": "P4_2nm", "property": "refractive index and optical absorption", "method": {"name": "r²SCAN+U by independent particles, moved to HSE06's gap, without excitons, local fields, phonons or spin–orbit coupling", "program": "dft", "known_error": "We have no test on magnets, and in our tests on 54 other crystals with direct gaps over 1.2 eV, it missed the refractive index measured below the gap by 3% on average."}, "notes": ["The onsets share the error of HSE06's gap. In our tests on 44 magnetic insulators of 3d metals, HSE06 missed the measured gap, mostly an edge of absorption, by 0.7 eV on average, and was usually too wide.", "The remaining notes are on the crystal's structure and ground state.", "In our tests on oxides, the gap in r²SCAN with a U missed measured ones by 0.5 eV on average, and was about as often too wide as too narrow.", "r²SCAN+U can choose the wrong magnetic order, or give one to a crystal that really has none."], "caution": "Some of these results are doubtful; see the notes after them.", "structure": {"cell": {"a": 4.572, "c": 9.241}, "sites": [["Pd", "2a", 0, 0, 0], ["Cr", "2a", 0, 0, 0.333], ["Sb", "2a", 0, 0, 0.6658], ["O", "4c", 0.1925, 0.1925, 0.1689], ["O", "4c", 0.1924, 0.1924, 0.4993], ["O", "4c", 0.1946, 0.1946, 0.8315]], "relaxed_in": "r²SCAN+U (U = 1 eV on Cr)", "starting_structure": "a calculated one from the Alexandria database"}, "values": {"refractive_index_at_long_wavelengths": 2.48, "electronic_permittivity": 6.14, "refractive_index_at_589_nm": 2.68, "refractive_index_at_589_nm_by_polarisation": {"across c": 2.61, "along c": 2.8}, "birefringence_at_long_wavelengths": 0.188, "birefringence_at_589_nm": 0.185, "abbe_number": null, "onset_of_direct_absorption_at_1_per_μm_eV": 2.53, "onset_above_band_gap_eV": 0.41, "onset_of_direct_absorption_at_10_per_μm_eV": 2.91, "direct_absorption_at_589_nm_per_μm": 0, "efficiency_of_an_ideal_solar_cell_0.5_μm_thick_by_direct_absorption_percent": 12.1}, "ground_state": {"method": "r²SCAN+U", "program": "dft", "energy_above_hull_meV_per_atom": 7, "magnetic_order": "antiferromagnetic"}, "notes_on_the_results": {"notes": ["Every transition is moved up by 1.35 eV, which makes the least direct gap 2.16 eV, as in HSE06. The band gap in HSE06 is 2.13 eV, and without phonons nothing is absorbed between the two.", "The transition across r²SCAN+U's least direct gap is forbidden or nearly so: its Kane energy 2|p|²/m is under 0.01 eV. The first transition at that point whose mean Kane energy is 1 eV or more lies 2.08 eV higher.", "Direct absorption that is under 1 per μm, but can still matter in a thick piece, begins at the least direct gap of 2.16 eV.", "The polarisations' onsets lie close together: their spread, from where one reaches 1 per μm to where all do, is 0.01 eV.", "Up to 9 eV, the mean ε₂, smoothed, has peaks of 6.7 at 4.4 eV and 8.5 at 6.2 eV.", "The mean index rises by 0.2786 from 656 to 486 nm, for an Abbe number of 6.0, which doesn't count, since the crystal absorbs at or near those wavelengths.", "Sunlight (AM1.5G) offers 11.9 mA/cm² above the band gap of 2.13 eV, of which a film 500 nm thick on a mirror, with no reflection at its front, absorbs 7.2. With only the radiative loss of a perfect absorber with that gap, a film's efficiency would be 12.1%. That is as uncertain as the absorption near the edge.", "The shift exceeds the gap that it corrects, so the strength of the absorption near the edge is uncertain. Where that absorption is strong, the index is uncertain too, even at long wavelengths. In a magnet one shift for all transitions is crude, and those within an ion's own shell, which colour many such crystals, are missing. If p, d or f levels of Sb form a band edge, spin–orbit coupling mixes them, which can brighten a weak or forbidden transition, though not one that parity forbids."]}, "run_times": {"this_property": ["HSE06 single point with band energies (36 atoms, 32 k-points, bands at 4 k-points, spin-polarised): 96 s on 32 vCPUs (AMD EPYC).", "r²SCAN+U single point with independent-particle optics, 2 runs (36 atoms, 100 k-points, spin-polarised): 52 s (1 k-point for the optics, 84 empty bands) and 40 min (131 empty bands) on 16 vCPUs (AMD EPYC).", "Together these used 12 vCPU-hours."]}}